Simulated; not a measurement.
{"step": "O–H → H on another O, sought towards the channel's middle, in a cell of charge +1", "site": "one of the stack's own O atoms", "place": "0.5 Å into the amorphous In₂O₃ from interface 2, amorphous In₂O₃ over amorphous HfO₂", "stack": "amorphous HfO₂ on amorphous In₂O₃", "series": ["a proton's hop in amorphous In₂O₃, towards the channel's middle, in a stack of amorphous HfO₂ on amorphous In₂O₃, by its depth at interface 2, amorphous In₂O₃ over amorphous HfO₂"], "model": "The clean cell has 250 atoms and is 11.0 × 11.0 Å in the plane. It repeats 14 Å of amorphous In₂O₃ and 12 Å of amorphous HfO₂, with no vacuum. The periodic stack has 14 Å of amorphous In₂O₃ and 12 Å of amorphous HfO₂, with two abrupt interfaces and no hydrogen. Both glasses were melted and quenched together, with walls to keep their cations from mixing, on the learned potential NEP89, and then annealed on the learned potential PET-MAD, while a restraint kept the layers from polarising along the normal. This one was chosen from 8 that r²SCAN relaxed, by their energies, gaps, built-in fields and odd coordinations. r²SCAN aged it by keeping whichever of 420 local disturbances lowered it without ordering the glass further, and relaxed its atoms and its period at a fixed area. It is one model of many possible local structures.", "method": "Plane-wave PAW DFT in our DFT code, with waves that fade out about a cutoff of 510 eV and end at 561, the one k-point (¼, ¼, ¼) and 0.01 eV of Gaussian smearing. A model of springs sketched routes for this step, with its possible partners and the sides from which they meet. A learned potential followed those, and proposed 2 routes. The meta-GGA r²SCAN took a single point at each one's top, and relaxed the ends of each, with all atoms free in a fixed lattice. It ran a climbing-image nudged elastic band of five inner images on 1 of them. The screened hybrid HSE06 then relaxed that route's ends and band again. The values in the double range-separated hybrid HISS are single points on HSE06's structures. A charge's periodic images are removed by this study's own solution of Komsa and Pasquarello's model for layered dielectrics. A band edge is the bulk's in the same functional, lined up by the potential in its layer. Every functional's start, top and end were solved with a search for lower electronic states. This is one step at one site of one model, and another mechanism can be lower. The energies have no vibrations, tunnelling or temperature.", "known_errors": "Against 10 measured activation energies of H₂'s reaction with dangling bonds and of the H's loss, with zero-point terms, HSE06 was 0.35 eV off on average (16% of their size). That missed our marks, but beat predicting no change between like cases. The others' mean misses were: HISS 0.36 eV (17%), r²SCAN 0.39 eV (18%). At the Si and Ge of a channel, its barriers counted from H₂ in the gas were on average 0.33 eV too low (21%), and its energies to free an H atom 0.48 eV too high (18%). Some of the measured barriers count from H₂ dissolved in the oxide, which could move that first error by 0.1 eV (6%) either way. Those are all in Si, SiGe, SiC or SiO₂, and no other material's, passivant's or step's energy was checked. In 162 cases drawn at random, a wider search from another seed found a top over 0.1 eV lower in r²SCAN for 11, by up to 1.05 eV (65% of its barrier). In 124 cases, VASP's r²SCAN barrier on the same structures differed by 0.01 eV on average (0.9%).", "notes": ["In r²SCAN another route's end, with the products placed otherwise, lies 0.47 eV under this one's, so the barrier from there is that much higher.", "The two paths differ in whether Hf157–O181 changes, so some of the functionals' spread may come from that."], "conventions": "The reaction energy is the end's less the start's. Each is this route's own local minimum, with the reactants or the products side by side, and their lowest form can lie well under it. Atoms keep their numbers in the clean stack, but for added ones and the site's own H, which follow those, and z runs across the layers. Each near atom is given in one periodic image, so a bond may cross the cell's edge. An IAO charge is an atom's charge in our DFT code's intrinsic atomic orbitals. This thin cell's gap is wider than the bulk's, so it can hold a carrier on atoms that it would leave in a thick layer.", "bonds_in_HSE06": {"broken": ["Hf157–O181", "O189–H251"], "formed": ["O211–H251"]}, "barrier_eV": {"HSE06": 0.41, "HISS": 0.48, "r²SCAN": 0.39}, "reverse_barrier_eV": {"HSE06": 0.14, "HISS": 0.2, "r²SCAN": 0.13}, "reaction_energy_eV": {"HSE06": 0.28, "HISS": 0.28, "r²SCAN": 0.26}, "agreement_of_the_functionals": {"spread_of_the_barrier": "0.09 eV, or 22% of HSE06's barrier", "all_give_the_reaction_energy_one_sign": true}, "paths": {"HSE06": {"distance_along_it_angstrom": [0.0, 0.42, 0.77, 1.17, 1.48, 1.72, 2.02], "uncorrected_energy_eV": [0.0, 0.01, 0.1, 0.42, 0.32, 0.29, 0.28], "lengths_angstrom": {"Hf157–O181": [2.51, 2.79, 2.95, 2.95, 2.95, 2.97, 2.97], "O189–H251": [0.97, 0.98, 1.0, 1.29, 1.62, 1.8, 1.95], "O211–H251": [1.93, 1.86, 1.63, 1.16, 1.01, 0.98, 0.98]}}, "r²SCAN": {"distance_along_it_angstrom": [0.0, 0.28, 0.57, 0.85, 1.11, 1.35, 1.59], "uncorrected_energy_eV": [0.0, 0.03, 0.18, 0.39, 0.32, 0.27, 0.26], "lengths_angstrom": {"O189–H251": [0.98, 0.99, 1.05, 1.3, 1.58, 1.78, 1.93], "O211–H251": [1.92, 1.78, 1.48, 1.16, 1.02, 0.99, 0.98]}}}, "hydrogen's_vibrations_in_r²SCAN": {"moving_atoms_with_all_others_held": ["H251"], "harmonic_modes_per_cm": {"start": [861, 971, 3397], "top": ["736i", 1275, 1693], "end": [771, 982, 3389]}, "zero_point_energy_to_add_eV": {"barrier": {"H": -0.14, "D": -0.099}, "reverse_barrier": {"H": -0.135, "D": -0.095}, "reaction_energy": {"H": -0.005, "D": -0.004}}}, "rates": {"about": "Estimates as (kT/h) exp(−barrier/kT), with any zero-point term above, and with no entropy or tunnelling. They are for atoms that already lie as at that end, so the supply of a reactant isn't in them. A barrier under 0.15 eV has none, nor has a path with no top between its ends, or an end that is held or that lies over a dip. The isotope ratio is from the harmonic partition functions of the modes above. An error of 0.1 eV is a factor of 18 at 125 °C, and of 6 at 400 °C.", "forward at 125 °C": {"log10_per_second": {"HSE06": 9.5, "HISS": 8.6, "r²SCAN": 9.8}, "spread_in_decades": 1.2, "rate_over_that_with_D_for_every_moving_H": 3.6}, "forward at 400 °C": {"log10_per_second": {"HSE06": 11.1, "HISS": 10.6, "r²SCAN": 11.3}, "spread_in_decades": 0.7, "rate_over_that_with_D_for_every_moving_H": 2.3}}, "electrons_in_HSE06": {"gap of amorphous In₂O₃, eV": 2.04, "start": {"iao_charges": {"H251": 0.38, "O189": -0.74, "O211": -0.79}}, "top": {"iao_charges": {"H251": 0.36, "O189": -0.81, "O211": -0.76}}, "end": {"iao_charges": {"H251": 0.39, "O189": -0.81, "O211": -0.72}}}, "ends_in_HSE06": {"start": [{"atom": "H251", "bonds_angstrom": {"O189": 0.974}}, {"atom": "O189", "bonds_angstrom": {"H251": 0.974, "In33": 2.113, "Hf138": 2.356, "In42": 2.43}, "bond_angles_degrees": [80.5, 91.9, 98.5, 107.3, 117.5, 135.1]}, {"atom": "O211", "bonds_angstrom": {"Hf138": 2.019, "In35": 2.123, "In9": 2.136}, "bond_angles_degrees": [104.0, 125.0, 131.0]}], "end": [{"atom": "H251", "bonds_angstrom": {"O211": 0.975}}, {"atom": "O189", "bonds_angstrom": {"In33": 2.051, "Hf138": 2.078, "In42": 2.289}, "bond_angles_degrees": [105.7, 117.9, 136.1]}, {"atom": "O211", "bonds_angstrom": {"H251": 0.975, "In35": 2.191, "Hf138": 2.193, "In9": 2.246}, "bond_angles_degrees": [88.0, 96.5, 97.3, 101.3, 125.9, 131.1]}]}, "near_atoms_in_HSE06_angstrom": {"start": {"H251": [-0.34, 0.34, -0.16], "O211": [0.99, -0.89, 0.49], "O189": [-0.44, 0.77, -1.03], "Hf138": [1.63, -0.32, -1.34], "O101": [-0.28, 2.06, 1.6], "O184": [2.27, 1.37, -0.09], "O94": [-1.85, -1.83, -0.67], "In35": [2.03, 0.4, 1.81], "In9": [-0.34, -2.45, 1.09], "In33": [-0.39, 2.78, -0.39], "In42": [-2.77, 0.11, -1.19], "O213": [-1.06, -0.97, 2.51], "O179": [0.5, -1.65, -2.37], "In19": [-2.18, 0.93, 2.11], "O92": [-2.92, 1.67, 0.32], "O65": [2.36, 1.12, -2.57], "O53": [1.57, -3.5, 1.04], "O81": [-2.05, -0.27, -3.35], "O215": [3.22, -1.68, -1.61], "O216": [3.73, -0.87, 1.41], "O227": [-0.06, 0.99, -3.99], "O234": [-3.27, 1.83, -2.3], "In14": [3.42, -2.73, 0.49], "O181": [2.3, -5.18, -4.27], "Hf157": [1.07, -4.69, -6.4]}, "top, those over 0.1 Å from the start": {"H251": [0.0, 0.0, 0.0], "O211": [0.76, -0.73, 0.49], "O101": [-0.18, 2.03, 1.66], "In35": [1.94, 0.49, 1.83], "In42": [-2.61, 0.13, -1.18], "O53": [1.53, -3.39, 0.98], "O215": [3.25, -1.59, -1.55], "O216": [3.64, -0.88, 1.51], "O181": [2.42, -5.32, -4.05], "Hf157": [0.98, -4.61, -6.53]}, "end, those over 0.1 Å from the start": {"H251": [0.08, -0.13, 0.54], "O211": [0.82, -0.77, 0.61], "Hf138": [1.44, -0.16, -1.4], "O94": [-1.78, -1.88, -0.62], "In35": [2.14, 0.46, 1.86], "In9": [-0.44, -2.56, 1.12], "In42": [-2.6, 0.13, -1.2], "O53": [1.53, -3.39, 0.97], "O181": [2.41, -5.31, -4.03], "Hf157": [0.97, -4.61, -6.54]}}, "run_times": ["r²SCAN relaxation in our DFT code (250 atoms): 114 s on 16 vCPUs (AMD EPYC).", "r²SCAN single point with a search for lower states in our DFT code, 4 runs (250 to 251 atoms): 163 to 251 s each on 32 vCPUs (AMD EPYC, Intel Xeon).", "sketches of the reaction's routes from a model of springs: 3 s on 2 vCPUs (AMD EPYC).", "searches for saddles and their ends with a learned potential, and not DFT (251 atoms): 19 s on one shared H100.", "r²SCAN single point in our DFT code, 2 runs (251 atoms): 60 to 94 s each on 16 vCPUs (AMD EPYC, Intel Xeon).", "r²SCAN relaxation of a reaction's end in our DFT code, 4 runs (251 atoms): 153 to 214 s each on 16 vCPUs (AMD EPYC).", "r²SCAN elastic band in our DFT code (251 atoms): 569 s on 32 vCPUs (AMD EPYC).", "HSE06 relaxation in our DFT code (250 atoms): 29 s on one H200.", "HSE06 single point with a search for lower states in our DFT code, 2 runs (250 to 251 atoms): 55 to 63 s each on one H200.", "HSE06 relaxation of a reaction's end in our DFT code (251 atoms): 23 s on one H100.", "HSE06 relaxation of a reaction's end in our DFT code (251 atoms): 23 s on one H200.", "HSE06 elastic band in our DFT code (251 atoms): 103 s on one H200.", "HSE06 single point with a search for lower states in our DFT code, 2 runs (251 atoms): 62 to 64 s each on one H100.", "HISS single point with a search for lower states in our DFT code, 4 runs (250 to 251 atoms): 80 to 93 s each on one H200.", "r²SCAN displacements of hydrogen in our DFT code, 3 runs (251 atoms): 204 to 232 s each on 16 vCPUs (AMD EPYC)."]}